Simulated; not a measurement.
{"formula": "ErFe3(BO3)4", "space_group": "R32", "property": "band gap and magnetic moments under pressure", "method": {"name": "r²SCAN+U (U = 2.5 eV on Fe), from cells of slightly less and more volume with the shape and atoms relaxed, at 0 K", "program": "our DFT code", "known_error": "In our tests of r²SCAN on nine mostly stiff crystals without moments, the gap's dE/d ln V was on average 1.0 eV from the measured one and its dE/dP 7 meV per GPa, though a soft crystal's error per GPa can be many times that, and those tests say nothing of a magnet's slopes; none of those tests used our PAW files with 4f in the core."}, "notes": ["With 4f held in the core, the band edges are those of the other electrons, and the real crystal may have a 4f level between them.", "The remaining notes are on the crystal's structure and ground state.", "Er is calculated as trivalent, with its 4f electrons held in the core, so their moment and levels are left out. Its PAW file is pslibrary's, regenerated with an added f projector that was set by agreement with VASP.", "In our tests on oxides, the gap in r²SCAN with a U missed measured ones by 0.5 eV on average, and was about as often too wide as too narrow.", "r²SCAN+U can choose the wrong magnetic order, or give one to a crystal that really has none."], "values": {"gap_slope_with_pressure_meV_per_GPa": 14.5, "gap_slope_with_log_volume_eV": -2.56, "least_direct_gap_slope_with_log_volume_eV": -2.58, "log_moment_slope_with_log_volume": 0.03, "hydrostatic_bulk_modulus_GPa": 176}, "structure": {"cell": {"a": 9.535, "c": 7.555}, "sites": [["Er", "3a", 0, 0, 0], ["Fe", "9d", 0.4525, 0, 0], ["B", "3b", 0, 0, 0.5], ["B", "9e", 0.5492, 0, 0.5], ["O", "9e", 0.1439, 0, 0.5], ["O", "9e", 0.4058, 0, 0.5], ["O", "18f", 0.0223, 0.8144, 0.1794]], "relaxed_in": "r²SCAN+U (U = 2.5 eV on Fe)", "starting_structure": "a measured one from the Crystallography Open Database"}, "ground_state": {"method": "r²SCAN+U", "program": "our DFT code", "energy_above_hull_meV_per_atom": 23, "band_gap_eV": 2.71, "magnetic_order_without_4f_moments": "antiferromagnetic"}, "notes_on_the_results": {"notes": ["With 2% less and more volume (steps of 0.02 in ln V), and the shape and atoms relaxed, in the same magnetic order, the pressure changes by +3.68 and −3.38 GPa, which is a bulk modulus of 176 GPa. Each 1% of volume changes a by 0.21% and c by 0.57%.", "The r²SCAN+U gap changes by +48 meV when squeezed and by −54 meV when stretched, so dE/d ln V is −2.56 eV and dE/dP is 14.5 meV per GPa.", "The gap stays direct, so the least direct gap has nearly the same slope.", "The integral of the spin density's size, which is 0.71 μB per atom, changes by −0.07% when squeezed and by +0.06% when stretched, so d ln m/d ln V is 0.03."]}, "run_times": {"this_property": ["Our DFT code, r²SCAN+U relaxation in a fixed cell, 5 runs (40 atoms, 108 k-points, spin-polarised): from 37 s (3 steps) to 68 s (5 steps) on 16 vCPUs (AMD EPYC), summing to 4.4 min.", "Our DFT code, r²SCAN+U single point with band energies, 3 runs (40 atoms, 108 k-points, bands at 25 k-points, spin-polarised): 43 to 47 s each on 16 vCPUs (AMD EPYC), summing to 2.3 min.", "Together these used 1.8 vCPU-hours."]}}